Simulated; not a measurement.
{"formula": "Mg(NH3)2Cl2", "space_group": "C2/m", "property": "point defect", "of": {"defect": "Li on Mg's site"}, "method": {"name": "r²SCAN+rVV10 supercell at one k-point, searched from several starting structures in PBEsol, corrected for its size, and set against HSE06's band edges", "program": "VASP 6.6.1, with our DFT code for the band edges and the permittivity, and pydefect 0.10.1 for the correction", "known_error": "Twenty-four acceptors' levels were 0.26 eV from measured ones on average, and mostly too deep; formation energies were 0.5 eV off for Schottky and Frenkel pairs, nearly all in halides, and a like calculation of neutral oxygen vacancies was 0.8 eV off."}, "notes": ["Charges from +1 to −1 were calculated, in a supercell of 88 atoms whose images lie 10.9 Å apart. There, at one mean-value k-point, away from Γ, VASP relaxed nine defect structures with PBEsol, and then, with r²SCAN+rVV10, the best at each charge that the defect held. A relaxation stops, often at its first step in the second functional, once it is predicted to gain under 4 meV more in the first or 8 meV in the second, and that gain is counted. One that runs out of steps may have up to 50 meV left. The size correction (after Kumagai and Oba) uses a static permittivity of 4.0 to 5.5 by axis.", "The remaining notes are on the crystal's structure and ground state.", "The gap in r²SCAN+rVV10 is typically 20 to 30% too narrow, by our tests."], "caution": "Some of these results are doubtful; see the notes after them.", "values": {"host_band_gap_eV": 6.37, "stable_charges": [0, -1], "transition_levels": [{"charges": "0/-1", "above_valence_band_eV": 1.09, "below_conduction_band_eV": 5.28}], "formation_energy_with_fermi_level_at_valence_band_top_eV": {"+1": 3.88, "0": 3.37, "-1": 4.46}, "formation_energy_with_fermi_level_in_mid_gap_eV": 1.28, "growth_for_these_energies": {"chemical_potentials_from_elements_at_0_K_eV": {"Li": -2.34, "Mg": -2.85}, "in_equilibrium_with": ["N₂ gas at 1000 K and 1 bar", "solid MgCl₂ from the Materials Project", "solid NH₄Cl from the Materials Project", "solid Li₆MgCl₈ (structure by analogy)"]}, "unpaired_electrons": {"0": 1, "-1": 0}, "capture_of_a_carrier": {"charge_before": 0, "captures": "electron", "zero_phonon_line_eV": 5.28, "relaxation_energy_eV": 1.16, "mean_phonon_energy_meV": 98, "huang_rhys_factor": null, "classical_barrier_to_nonradiative_capture_eV": 3.66, "emission_peak_if_radiative_eV": 4.12, "emission_width_at_300_K_eV": 0.81}}, "structure": {"cell": {"a": 8.066, "b": 8.049, "c": 3.724, "beta": 90.97}, "sites": [["Mg", "2a", 0, 0, 0], ["N", "4i", 0.2654, 0, 0.0079], ["H", "4i", 0.316, 0, 0.7599], ["H", "8j", 0.1851, 0.3989, 0.8645], ["Cl", "4h", 0, 0.2162, 0.5]], "relaxed_in": "r²SCAN+rVV10", "starting_structure": "a calculated one from the Materials Project"}, "ground_state": {"method": "r²SCAN+rVV10", "program": "our DFT code", "energy_above_hull_meV_per_atom": 0, "magnetic_order": "none"}, "notes_on_the_results": {"notes": ["The perfect crystal gains by a distortion that a defect or a carrier set off in another calculation, so it is probably unstable at 0 K, and these numbers are for the undistorted form.", "Aligned by the mean electrostatic potential, HSE06's valence-band top lies 0.62 eV below r²SCAN+rVV10's, and its conduction-band bottom 0.26 eV above r²SCAN+rVV10's, whose gap is 5.49 eV with the supercell's settings. Unless it is said below, a deep level stays put while those edges move, so its depth changes by that edge's shift.", "At a charge of −1, it has 2 N at 2.09 Å and 4 Cl at 2.65 to 2.70 Å, where Mg had 2 N at 2.14 Å and 4 Cl at 2.55 Å. At a charge of 0, with one unpaired electron and 63% of the atoms' spin on one N, it has 1 N at 1.96 Å and 4 Cl at 2.55 to 2.59 Å, where Mg had 2 N at 2.14 Å and 4 Cl at 2.55 Å (of which 1 N is now 2.68 Å away), and lies 0.4 Å off the site.", "By these energies the crystal can't form from Cl₂, H₂ and N₂ at 1000 K and 1 bar (−1.20 eV for Cl, −0.71 eV for H and −1.03 eV for N), so the growth that needs the least of those gases is taken, whether or not it is the best.", "At a charge of 0 the defect can capture an electron from the conduction-band bottom, which frees 5.28 eV. The atoms then move, by 3.1 amu^½ Å in mass-weighted distance, and give 1.16 eV to phonons, so the emission peaks at 4.12 eV. Of that relaxation, 0.33 eV is the correction for the cell's size, mostly for the ions' polarisation beyond it. The motion and its forces are only those within the cell. By the forces that set off that motion, the phonons' mean energy is 98 meV, and so the Huang–Rhys factor is 12. That makes the band 0.79 eV wide at half its height in the cold, and 0.81 eV at 300 K. The two states' parabolas cross 3.7 eV up, which is the classical barrier to capture without light. Any error in HSE06's gap passes into these energies. Stiff modes rule the phonons' mean energy, and far softer ones the atoms' motion, so that Huang–Rhys factor can't be trusted. In our tests in GaN, this method's emission peaks were 0.15 to 0.9 eV too low.", "With the Fermi level less than 1.91 eV below the conduction-band bottom its energy is below zero, so it would form until it had pushed the Fermi level back.", "At a charge of +1, where it isn't stable, the last carriers may be the band's own, which only so small a cell holds near the defect. Only the nearest neighbours are listed, so longer bonds may be left out. HSE06 often makes so wide a gap too narrow, by a few tenths of an eV or, in the widest, by over 2 eV, so levels may lie further from one edge or both than is given, and one just inside the true gap may be missed. The edges' error also passes into the formation energies of charged states, and of those with a shallow or localised carrier.", "The remaining notes are on the crystal's structure and ground state.", "The crystal's relaxation began in space group C2 with 11 atoms in the primitive cell, and ended within 0.03 Å of the higher symmetry of space group C2/m."]}, "run_times": {"this_property": ["Our DFT code, r²SCAN single point, 2 runs (11 atoms): 6 s (72 k-points) and 12 s (320 k-points) on 4 vCPUs (Intel Xeon).", "Our DFT code, r²SCAN single point with band energies, 3 runs (11 atoms): from 7 s (72 k-points, bands at 5 k-points) to 11 s (72 k-points, bands at 151 k-points) on 4 vCPUs (Intel Xeon), summing to 27 s.", "Our DFT code, HSE06 single point (11 atoms, 54 k-points): 15 s on 16 vCPUs (Intel Xeon).", "Our DFT code, r²SCAN DFPT Γ-point phonons, permittivity and Born charges with their ground state (11 atoms, 72 k-points, further k-points of its own for the field's response): 19 s on 16 vCPUs (Intel Xeon).", "pydefect, finite-size charge corrections, 11 runs: 2 to 3 s each on 4 vCPUs (Intel Xeon), summing to 25 s.", "Its runs, timed or not, include those on the perfect crystal, and any on an element, but not those behind its hull of competing phases."]}}